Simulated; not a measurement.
{"material": "amorphous Zn₄₈In₃₅Ga₁₇ oxide", "family": "amorphous oxide semiconductors", "design": {"base": "Zn", "second": "In", "second_percent": 35, "third": "Ga", "third_percent": 17, "fourth": null, "fourth_percent": 0}, "nominal_atomic_percent": {"Ga": 7.52, "In": 15.49, "O": 55.75, "Zn": 21.24}, "method": "The learned potential PET-MAD-S 1.6 cooled 6 melts of about 100 atoms (starting temperature 2800 to 3400 K) at 61 to 220 K/ps, with its pressure corrected to DFT's, to 45% of their starting temperature, and then to 300 K in a few ps. r²SCAN+rVV10 then relaxed each glass's atoms and volume at 0 K. Springs kept the hot anions from pairing. So fast a quench leaves more disorder than a real glass has, and the composition may really crystallise or unmix. VASP then calculated the cells in r²SCAN+rVV10 at one k-point, without spin. A cell counts as relaxed if no force is over 0.15 eV/Å. A learned potential proposes how the ions follow a strain or a field, and directions in which it slides are pinned. That can leave one cell's modulus a fifth too high. The moduli are Voigt's averages, an upper bound. Neighbours are counted within 1.32 times the cation's usual distance to its three nearest anions, and their means are over the cations. The mean bond length averages each kind of bond's median. The formation energy is from the elements' crystals and molecules, whose runs had their own cutoff and k-meshes, with no correction. The electrons' responses are plain r²SCAN's. ε∞ is from our DFT code, by perturbation theory on a 3×3×3 mesh, with the cells as VASP had relaxed them. The ions' part of κ is VASP's, with Born charges from a finite field at one k-point. The spectrum is VASP's, of independent electrons on a 3×3×3 mesh, with the empty bands raised by HSE06's shift. Tauc's line is fitted where α is 30,000 to 200,000 per cm, and no gap is given where it ends well below the cells' lowest transitions. The index is at 633 nm, from our DFT code's ε∞, with that spectrum's dispersion.", "check_against_measurements": {"summary": "Against measurements on dense films and bulk glasses of oxides and oxynitrides, this method's mean error, and its root-mean-square error in a change, were: density 1% low and 5% (45 cases); Young's modulus 18% low and 21% (29 cases); index 1% high and 3% (34 cases); dielectric constant κ 3% low and 37% (76 cases); Tauc gap 13% low and 23% (31 cases, and 1 with no value). Over amorphous materials of all sorts, they were 1% high and 2% for 50 bond lengths, and 1% high and 13% for 53 coordination numbers. No formation energy or thermal conductivity was compared. Those cases had ε∞ from VASP's finite field at one k-point, so the index and κ with our DFT code's ε∞ haven't been compared with measurements.", "properties": {"density": {"bar": "met", "least_change_taken_as_resolved": "12%"}, "Young's modulus": {"bar": "missed, with an error in a change of 21% (23% among films), against a bar of 11% and 64% for predicting no change", "least_change_taken_as_resolved": "26%"}, "refractive index": {"bar": "missed, with an error in a change of 4.1% among films, against a bar of 3.5% and 19% for predicting no change", "least_change_taken_as_resolved": "7%"}, "dielectric constant κ": {"bar": "missed, with an error in a change of 37% (45% among films), against a bar of 15% and 90% for predicting no change", "least_change_taken_as_resolved": "57%"}, "mean bond length": {"bar": "missed, with an error in a change of 2.7% among films, against a bar of 2% and 22% for predicting no change", "least_change_taken_as_resolved": "4%"}, "mean coordination number": {"bar": "missed, with an error in a change of 13% (15% among films), against a bar of 10% and 69% for predicting no change", "least_change_taken_as_resolved": "17%"}}}, "density_g_per_cm3": {"mean": 6.01, "standard_error": 0.073, "cells": 6}, "youngs_modulus_gpa": {"mean": 95.356, "standard_error": 4.812, "cells": 6}, "refractive_index": {"mean": 2.142, "standard_error": 0.007, "cells": 4}, "static_dielectric_constant": {"mean": 13.85, "standard_error": 0.712, "cells": 4}, "mean_coordination": {"mean": 4.673, "standard_error": 0.054, "cells": 6}, "mean_bond_length_angstrom": {"mean": 2.035, "standard_error": 0.005, "cells": 6}, "formation_energy_ev_per_atom": {"mean": -1.708, "standard_error": 0.006, "cells": 6}, "reuss_lower_bound_on_youngs_modulus_gpa": 83.839, "neighbours": {"Ga": {"O": {"number": 4.467, "median_distance_angstrom": 1.881}}, "In": {"O": {"number": 5.398, "median_distance_angstrom": 2.147}}, "O": {"Ga": {"number": 0.6, "median_distance_angstrom": 1.881}, "In": {"number": 1.499, "median_distance_angstrom": 2.147}, "Zn": {"number": 1.612, "median_distance_angstrom": 1.987}}, "Zn": {"O": {"number": 4.219, "median_distance_angstrom": 1.987}}}, "notes_on_the_results": {"remarks": ["1 of the 6 melts showed Bragg peaks at first, and ended amorphous only when cooled again, faster.", "HSE06's highest filled and lowest empty levels at Γ, which may be a defect's, lie 2.17, 2.46, 2.18, 2.31 eV apart in the cells. It puts the six levels on each side of the gap 1.20 eV further apart, on average, than r²SCAN does.", "No Tauc gap is given, since the fitted line ends below the cells' lowest transitions.", "The cells' own indices are 2.158, 2.136, 2.124, 2.149, and those cells' mean density is 5.987 g/cm³."]}, "run_times": ["r²SCAN response to a field in our DFT code, 4 runs (97 to 104 atoms): 24 to 33 s each on one H100."]}